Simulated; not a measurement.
{"formula": "HfNb2Au6", "space_group": "R-3m", "property": "plasma frequency and Fermi velocity", "method": {"name": "r²SCAN", "program": "The DFT code and BoltzTraP2 26.3.1", "known_error": "In our tests on 28 metals, its plasma frequencies missed the measured ones by 13% in the median and were mostly too high, most of all in the magnets Fe and FeSn, at 1.7 and 2.6 times the measured."}, "notes": ["BoltzTraP2 interpolated the bands from 155 irreducible k-points. The sums over the Fermi surface are at 300 K, without spin–orbit coupling. The plasma frequency is Drude's, unscreened. All electrons are taken to have one mean free path λ, which isn't calculated. Correlations that make electrons heavier are left out."], "values": {"plasma_frequency_eV": 3.05, "rms_fermi_velocity_1e5_m_per_s": 4.36, "resistivity_times_mean_free_path_1e-16_ohm_m2": 24.4, "lowest_plasma_frequency_eV": 2.78, "highest_plasma_frequency_eV": 3.53, "resistivity_times_mean_free_path_along_best_axis_1e-16_ohm_m2": 18.1, "resistivity_times_mean_free_path_along_worst_axis_1e-16_ohm_m2": 29.5}, "structure": {"cell": {"a": 8.094, "c": 8.36}, "sites": [["Hf", "3a", 0, 0, 0], ["Nb", "6c", 0, 0, 0.3497], ["Au", "18g", 0.334, 0, 0.5]], "relaxed_in": "r²SCAN", "starting_structure": "a calculated one from the Alexandria database"}, "ground_state": {"method": "r²SCAN", "program": "dft", "energy_above_hull_meV_per_atom": 27, "magnetic_order": "none"}, "notes_on_the_results": {"notes": ["The plasma frequency is 2.78 eV in the ab plane and 3.53 along c, with a root mean square of 3.05. On their own k-mesh, these sums have 0.33 states per eV and atom at the Fermi level.", "The resistivity times λ is 29.5 × 10⁻¹⁶ Ω m² in the ab plane and 18.1 along c, with a harmonic mean of 24.4."]}, "run_times": {"this_property": ["r²SCAN single point with band energies (9 atoms, 7×7×7 k-mesh, bands at 72 k-points): 28 s on 4 vCPUs (AMD EPYC).", "r²SCAN single point with band energies, 2 runs (9 atoms, 7×7×7 k-mesh): 11 s (bands at 155 k-points) and 19 s (bands at 320 k-points) on 16 vCPUs (AMD EPYC).", "BoltzTraP2, band interpolation and Boltzmann transport, 2 runs (9 atoms, 5 bands): 3 s (72 irreducible k-points) and 3 s (155 irreducible k-points) on 4 vCPUs (Intel Xeon).", "Together these used 10 vCPU-minutes."]}}